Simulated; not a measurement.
{"formula": "Ba2GeO4", "space_group": "Pna2_1", "property": "elastic stiffness", "method": {"name": "r²SCAN, from the stresses under strains of about 1% with the atoms relaxed, at 0 K", "program": "dft", "known_error": "In our tests of r²SCAN on semiconductors and insulators without moments, the bulk modulus was typically 6% from the measured one (167 crystals), and the shear modulus 4%, mostly too high (57)."}, "notes": ["The constants are the independent ones, in Voigt's notation, with x along a and y in the plane of a and b.", "The first three moduli are a polycrystal's, as Hill's means of Reuss's and Voigt's bounds, and they give the sound speeds and the Debye temperature. The hydrostatic bulk modulus is a single crystal's, in the limit of zero pressure. The minimum conductivity is Cahill's estimate of what vibrations alone would carry in the same solid fully disordered, at high temperature, and isn't the crystal's.", "An elastically stable crystal can still have unstable vibrations.", "The remaining notes are on the crystal's structure and ground state.", "The gap in r²SCAN is typically 20 to 30% too narrow, by our tests."], "values": {"bulk_modulus_GPa": 66.5, "shear_modulus_GPa": 31.0, "young_modulus_GPa": 80.6, "poisson_ratio": 0.3, "elastically_stable": true, "elastic_constants_GPa": {"C11": 147, "C12": 43.7, "C13": 45.3, "C22": 83.0, "C23": 44.8, "C33": 116, "C44": 19.6, "C55": 34.3, "C66": 37.7}, "density_g_per_cm3": 5.72, "hydrostatic_bulk_modulus_GPa": 64.7, "bulk_modulus_bounds_GPa": [64.7, 68.2], "shear_modulus_bounds_GPa": [29.6, 32.5], "universal_anisotropy_index": 0.55, "bulk_over_shear_modulus": 2.14, "young_moduli_along_x_y_z_GPa": [119, 60.4, 88.4], "linear_compressibilities_along_x_y_z_per_TPa": [3.07, 8.13, 4.27], "longitudinal_sound_speed_km_per_s": 4.34, "transverse_sound_speed_km_per_s": 2.33, "mean_sound_speed_km_per_s": 2.6, "debye_temperature_K": 301, "minimum_lattice_thermal_conductivity_W_per_m_K": 0.76}, "measured": ["Measured on Ba2GeO4 (orthorhombic, Pnma): density 5.71 g/cm³."], "structure": {"cell": {"a": 15.185, "b": 6.017, "c": 10.447}, "sites": [["Ba", "4a", 0.046, 0.2349, 0], ["Ba", "4a", 0.1251, 0.7341, 0.226], ["Ba", "4a", 0.1252, 0.2274, 0.6211], ["Ba", "4a", 0.2044, 0.7304, 0.8414], ["Ge", "4a", 0.0149, 0.2604, 0.343], ["Ge", "4a", 0.2351, 0.7396, 0.5062], ["O", "4a", 0.0149, 0.9773, 0.7562], ["O", "4a", 0.0319, 0.4995, 0.7736], ["O", "4a", 0.0356, 0.7666, 0.9957], ["O", "4a", 0.1215, 0.7827, 0.4935], ["O", "4a", 0.129, 0.2927, 0.354], ["O", "4a", 0.2134, 0.1891, 0.8563], ["O", "4a", 0.2169, 0.4891, 0.0619], ["O", "4a", 0.2375, 0.0217, 0.1106]], "relaxed_in": "r²SCAN", "starting_structure": "a calculated one from the Materials Project"}, "ground_state": {"method": "r²SCAN", "program": "dft", "energy_above_hull_meV_per_atom": 0, "magnetic_order": "none"}, "run_times": {"this_property": ["r²SCAN relaxation in a fixed cell for the elastic constants, 6 runs (56 atoms, 24 k-points): from 42 s (3 steps) to 3.5 min (7 steps) on 16 vCPUs, summing to 9.9 min.", "r²SCAN relaxation in a fixed cell for the elastic constants (56 atoms, 24 k-points, 6 steps): 7 s on one H100 GPU.", "Together these used 2.6 vCPU-hours and 7 s of an H100."]}}